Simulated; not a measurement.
{"property": "capture of carriers at a defect's level", "host": "β-Ga₂O₃", "formula": "Ga2O3", "space_group": "C2/m", "defect": "Ca on a site of Ga next to Sn on a site of Ga", "symbol": "Ca_Ga–Sn_Ga", "level": "(+1/0)", "lies_on": "site 2 of Ga's 2 kinds (6 O at a mean 2.00 Å in the crystal) and site 2 of Ga's 2 kinds (6 O at a mean 2.00 Å in the crystal)", "series": ["Capture at the levels of Ca_Ga–Sn_Ga in β-Ga₂O₃", "Capture at the (+1/0) level of Ca_Ga in β-Ga₂O₃, alone and with a neighbouring defect", "Capture at the (+1/0) level of Sn_Ga in β-Ga₂O₃, alone and with a neighbouring defect"], "method": "Every value is calculated by DFT, and not measured, in our plane-wave PAW DFT code. Each is under its method's name: the screened hybrid HSE06; DD-r²SCAN, which is r²SCAN with a share of 1/ε∞ = 0.265 of unscreened exact exchange; the middle-range hybrid HISS; or plain r²SCAN, whose gap is too narrow. The cell has 170 sites, on r²SCAN's lattice, with one mean-value k-point and smooth cutoffs centred on 510 eV (HSE06 and HISS) and 540 eV (DD-r²SCAN and r²SCAN). Each charge's start came from a search of many sites, shapes and spins in r²SCAN and HSE06, on an earlier build. HSE06 relaxed those starts. To find two states that a downhill path joins, one charge's structure is then given the other charge and relaxed. Each method relaxed both states at those spins, and followed each along the line through the minima, with closed shells kept unpolarised. Lower electronic states were searched for at both minima's structures, and not at the other points. The points take a looser SCF tolerance than the default, which moved a test's energy by under 0.2 meV. Where the carrier leaves its orbital on the defect, the difference of the two curves is extended as a straight line. Levels have Kumagai and Oba's correction (Phys. Rev. B 89, 195205), and count from that method's own band edges. The ions beyond the cell are added, as a second vibration that a point charge displaces, to the relaxation energies, Huang–Rhys factors, light, barriers and cross-sections. Cross-sections follow Alkauskas, Yan and Van de Walle (Phys. Rev. B 90, 075202), on each method's anharmonic curves. All take HSE06's electron–phonon coupling with the bands within 26 meV of the edge, uncorrected for the cell's charge, and a point charge's Sommerfeld factor at HSE06's harmonic mean mass. That analysis is by our own code. There is no spin–orbit coupling, dispersion term, vibrational entropy or narrowing of the gap by vibrations.", "lab_check": {"result": "This kind missed most of the marks that were set before it was compared with measurements. Only its levels passed. The figures are HSE06's, mostly for Si, Ge and GaN, and no gate oxide or silicon nitride was checked.", "levels": "Passed in HSE06 and DD-r²SCAN, and missed in the other two. 55 of 57 were found, and missed by 0.13 eV on average (10% of the gap), and by up to 0.67. DD-r²SCAN's missed by 0.13, HISS's by 0.18 and r²SCAN's by 0.28. Differences within a host missed by 0.14 eV, which is 90% of their mean size, though those over 0.2 eV had the right sign in 93% of pairs. The only three in oxides (Ga₂O₃ and ZnO) were all about 0.4 eV too shallow (34 to 71% of their depth). HSE06's gaps of GaN and AlN are 8% too narrow, and the other hybrids' 5 to 16% too wide. Oxides' gaps may be further off.", "relaxation_energies": "Missed. 20 were too large by 0.17 eV on average (53% of the measured mean), as an offset and not a factor, and the other hybrids' were larger still. In GaN about 0.07 eV of that comes from how the measured ones are defined. Changes within a host were good to 28%, and those over 0.1 eV had the right sign in 96% of pairs. Ten phonon energies were 37% too low, largely as they leave out the ions beyond the cell.", "light": "Missed. All 16 energies were too low, by 0.45 eV on average (17%; DD-r²SCAN's missed by 12% and HISS's by 11%) and by up to 1.3 in ZnO, though changes over 0.2 eV within a host all had the right sign. Ten widths in GaN were within 11% on average, but their order was unreliable.", "cross_sections": "Missed badly. 30 of 44 got a value. The 16 that release under three times their relaxation energy were off by a median factor of 10, and by up to 10⁵. The other 14 were off by a median factor of about 6,000, and by up to 10¹⁰ or more, nearly all too low, as were all 7 at attractive centres.", "barriers": "Missed. The cross-sections' own had a value for only 11, which missed by 0.02 eV on average, or as much as their size. Of the 16 classical barriers on the curves, 8 were under 0.1 eV, and the rest were 0.12 to 2.3 eV. So a high barrier or a small cross-section here doesn't show that the real capture is slow."}, "known_error": "A random sample, of 69 levels of 25 defects, was repeated in HSE06 in a cell about twice as large, at one k-point. In gaps over 2 eV the levels moved by 0.3% of the gap on average, the relaxation energies by 1.5% of their mean and the barriers by 5% of theirs. In narrower gaps those were 1.3%, 7% and 27%, the last mostly in a few cases. Cross-sections typically moved under twofold, but at worst by over 10⁵ (in Ge). By the later, fuller set of those repeats, about one in nine distances between the minima, and one in seven Huang–Rhys factors, moved by 10% or more. Searching 26 crossings in all coordinates changed their barriers by about 20% of their mean, and lowered 5 by over 0.1 eV. In a small cell, VASP's HSE06 repeated 172 sums of the two relaxation energies to 0.3% of their mean in the wider gaps, and to 0.5% in the narrower. In one more it ended in another electronic state, and was 55% higher. A barrier that rests on an extended curve is rough. Searching 61 defects again, with three times the random moves, found a lower state at 7 of their 183 stable charges (4%).", "definitions": "Q is the mass-weighted distance along the straight line from the higher charge's minimum (x = 0) to the lower's (x = 1). A charge's relaxation energy is its energy at the other's structure above its own minimum. Its phonon energy is from the cell's curvature along Q about that minimum, and its Huang–Rhys factor counts the phonons in its relaxation. A barrier on the curves is the least classical energy at which the two states meet, with the carrier at its band's edge. Tunnelling or a crossing off the line can make a real activation energy far lower, and a repulsive centre's field adds to it. Marcus's is (released − λ)²/4λ, for the mean relaxation energy λ, where the two are within twofold. A capture is inverted if it releases more than the final charge's relaxation energy. Light's energies are vertical ones, between the level and that band's edge. They're given where they lie in the gap and both charges keep the carrier on the defect, and don't show that it glows. A width is at half height, for a Gaussian. It takes one vibration along the line for all those in the cell, and so is narrower than they would give wherever soft and stiff ones both take part. A cross-section is for direct capture by many phonons alone, into one final structure, and is the coefficient over √(3kT/m), with the density-of-states mass. It leaves out capture through excited or hydrogen-like states, other vibrations, Auger capture and light, so a real one can be far larger. The carrier is taken to be in its band, though many oxides trap holes by themselves. A host's atom between the sites, with an empty site beside it, has sometimes just swung aside by about 1 Å, with its bonds whole. A small v is a vacancy.", "notes_with_values_in_HSE06_unless_they_name_another_method": ["In this host HSE06 traps a hole with no defect, about 0.24 eV from its band's edge. So a defect binds one only by as much as its level is deeper than that.", "Some of these results are doubtful; see the notes after them."], "band_gap_eV": {"HSE06": 4.21, "DD-r²SCAN": 5.54, "HISS": 5.39, "r²SCAN": 3.02}, "level_above_valence_band_eV": {"HSE06": 0.47, "DD-r²SCAN": 1.25, "HISS": 1.08, "r²SCAN": -0.1}, "distance_between_the_minima_u½Å": {"HSE06": 2.79, "DD-r²SCAN": 2.94, "HISS": 3.0, "r²SCAN": 0.8}, "longest_move_of_an_atom_Å": {"HSE06": 0.22, "DD-r²SCAN": 0.24, "HISS": 0.24, "r²SCAN": 0.04}, "part_of_each_relaxation_energy_from_ions_beyond_the_cell_eV": 0.3, "states": [{"charge": 1, "net_spin_μB": 1, "structure_in_HSE06": "One Ca lies on a 6-fold site of Ga, with 6 O at 2.13 to 2.32 Å. One Sn lies on a 6-fold site of Ga, with 6 O at 2.02 to 2.10 Å. Those two atoms are 3.22 Å apart.", "relaxation_is_a_rough_one_from_an_extended_curve_in": "HSE06 and r²SCAN", "relaxation_energy_eV": {"HSE06": 0.93, "DD-r²SCAN": 1.21, "HISS": 1.32, "r²SCAN": 0.36}, "phonon_energy_meV": {"HSE06": 28, "DD-r²SCAN": 30, "HISS": 30, "r²SCAN": 25}, "Huang_Rhys_factor": {"HSE06": 26.0, "DD-r²SCAN": 34.0, "HISS": 37.0, "r²SCAN": 6.1}}, {"charge": 0, "net_spin_μB": 0, "structure_in_HSE06": "One Ca lies on a 6-fold site of Ga, with 6 O at 2.14 to 2.35 Å. One Sn lies on a 6-fold site of Ga, with 6 O at 2.02 to 2.11 Å. Those two atoms are 3.25 Å apart.", "relaxation_energy_eV": {"HSE06": 1.3, "DD-r²SCAN": 1.45, "HISS": 1.51, "r²SCAN": 0.4}, "phonon_energy_meV": {"HSE06": 35, "DD-r²SCAN": 35, "HISS": 36, "r²SCAN": 37}, "Huang_Rhys_factor": {"HSE06": 33.0, "DD-r²SCAN": 36.0, "HISS": 38.0, "r²SCAN": 6.5}}], "electron_capture": {"reaction": "Ca_Ga–Sn_Ga(+1) + e⁻ → Ca_Ga–Sn_Ga(0)", "centre": "attractive", "energy_released_eV": {"HSE06": 3.73, "DD-r²SCAN": 4.29, "HISS": 4.31, "r²SCAN": 3.12}, "barrier_rests_on_an_extended_curve_in": "r²SCAN", "barrier_on_the_curves_eV": {"r²SCAN": "over 2.5"}, "Marcus's_barrier_eV": {"HSE06": 1.54, "DD-r²SCAN": 1.64, "HISS": 1.48, "r²SCAN": "over 2.5"}, "emitted_light_eV": {"HSE06": 2.43, "DD-r²SCAN": 2.84, "HISS": 2.8, "r²SCAN": 2.72}, "its_width_at_0_K_eV": {"HSE06": 0.57, "DD-r²SCAN": 0.58, "HISS": 0.59, "r²SCAN": 0.4}, "absorbed_light_that_frees_the_carrier_eV": {"DD-r²SCAN": 5.5}, "doubts_on_the_cross_section": "The coupling along the line is very weak, as it is where symmetry forbids it, so other vibrations, or a band just past the edge, may carry the capture. An attractive centre often captures much faster through its hydrogen-like states.", "direct_multiphonon_cross_section_at_300_K_cm²": {"HSE06": "under 1e-24", "DD-r²SCAN": "under 1e-24", "HISS": "under 1e-24", "r²SCAN": "under 1e-24"}, "in_HSE06": {"coupling_eV_per_u½Å": 0.0032, "coupling_taken_at": "Ca_Ga–Sn_Ga(+1)", "Sommerfeld_factor_at_300_K": 7.7}}, "hole_capture": {"reaction": "Ca_Ga–Sn_Ga(0) + h⁺ → Ca_Ga–Sn_Ga(+1)", "centre": "neutral", "energy_released_eV": {"HSE06": 0.47, "DD-r²SCAN": 1.25, "HISS": 1.08, "r²SCAN": -0.1}, "barrier_rests_on_an_extended_curve_in": "HSE06, DD-r²SCAN and r²SCAN", "barrier_on_the_curves_eV": {"HSE06": 0.07, "DD-r²SCAN": 0.0, "HISS": 0.01}, "Marcus's_barrier_eV": {"HSE06": 0.09, "DD-r²SCAN": 0.0, "HISS": 0.02, "r²SCAN": 0.15}, "absorbed_light_that_frees_the_carrier_eV": {"HSE06": 1.78, "DD-r²SCAN": 2.7, "HISS": 2.59, "r²SCAN": 0.3}, "doubts_on_the_cross_section": "A value over 1.1e-14 cm² passes what s-wave scattering allows at 300 K, so it only shows that the capture is very fast.", "direct_multiphonon_cross_section_at_300_K_cm²": {"HSE06": 2.6e-15, "DD-r²SCAN": 3.3e-14, "HISS": 2.1e-14, "r²SCAN": 8.8e-18}, "its_range_among_the_hybrids_in_decades": 1.1, "in_HSE06": {"coupling_eV_per_u½Å": 0.03, "coupling_taken_at": "Ca_Ga–Sn_Ga(+1)", "Sommerfeld_factor_at_300_K": 1.0, "coefficient_at_300_K_cm³_per_s": 1.6e-08, "cross_section_cm²": {"150 K": 1.9e-15, "450 K": 3.3e-15}, "its_activation_energy_near_300_K_eV": 0.02}}, "agreement_between_methods": {"the_level_lies": {"in the gap's lower half": "HSE06, DD-r²SCAN and HISS", "outside the gap": "r²SCAN"}, "the_lower_barrier_on_the_curves_is": {"the hole's": "HSE06, DD-r²SCAN, HISS and r²SCAN"}, "the_electron's_capture_is": {"inverted": "HSE06, DD-r²SCAN, HISS and r²SCAN"}, "the_hole's_capture_is": {"not inverted": "HSE06, HISS and r²SCAN", "inverted": "DD-r²SCAN"}, "range_of_λ_among_the_hybrids_as_percent_of_its_mean": 23}, "atoms_in_HSE06": {"orbital_that_takes_the_carrier": "By Löwdin's projections at x = 0.5 and one k-point, which can make like atoms differ, it has 66% on O9 (mostly p) and 10% on O12 (mostly p), and 4% on the half of the atoms that is furthest from the defect.", "bonds_and_near_distances_that_change_most_Å_from_+1_to_0": ["O9–Ga1 2.063 → 1.886", "O9–Ca1 2.302 → 2.182", "Ga1–O13 1.956 → 2.071", "Ga2–O9 1.905 → 1.797", "O11–Ga3 2.113 → 2.044", "O12–Ga4 1.974 → 1.919"], "columns": "atom | place at x = 0, in Å from the defect's middle | move to x = 1, in Å | moments at x = 0 and 1, in μB | Bader charges likewise", "nearest_atoms": ["Ca1 | -0.90 -0.76 -1.10 | 0.01 -0.03 -0.01 | 0.01 0.00 | 1.59 1.58", "Sn1 | 0.90 0.76 1.10 | 0.00 0.00 0.01 | 0.00 0.00 | 2.61 2.61", "O1 | 2.88 0.76 1.49 | 0.00 0.01 0.00 | 0.00 0.00 | -1.34 -1.34", "O2 | 0.57 2.35 2.30 | 0.01 0.00 0.01 | 0.00 0.00 | -1.33 -1.33", "O3 | 0.53 -0.82 2.31 | 0.00 0.00 0.01 | 0.00 0.00 | -1.33 -1.34", "O4 | -1.04 0.91 0.48 | 0.00 0.01 0.01 | 0.00 0.00 | -1.36 -1.36", "O5 | 1.21 -0.81 -0.23 | 0.01 0.01 0.02 | 0.00 0.00 | -1.36 -1.36", "O7 | -3.01 -0.76 -1.39 | -0.01 0.00 0.02 | 0.00 0.00 | -1.36 -1.37", "O8 | -0.39 1.02 -2.25 | 0.01 0.00 -0.01 | 0.00 0.00 | -1.36 -1.36", "O9 | -0.44 -2.63 -2.37 | 0.08 0.06 0.10 | 0.79 0.00 | -0.82 -1.36", "O10 | -0.97 -2.46 0.47 | 0.00 0.01 0.03 | 0.00 0.00 | -1.36 -1.36", "Ga1 | -0.87 -3.96 -0.85 | 0.02 0.10 -0.13 | 0.01 0.00 | 2.05 2.05", "Ga2 | -1.03 -2.32 -4.16 | 0.07 -0.02 0.21 | 0.01 0.00 | 1.97 1.97", "O12 | 1.89 -3.78 -3.35 | 0.09 -0.05 -0.04 | 0.06 0.00 | -1.31 -1.34", "Ga3 | 0.92 -5.37 1.14 | -0.01 0.02 -0.03 | 0.00 0.00 | 2.05 2.05", "Ga4 | 2.25 -5.32 -4.53 | 0.02 -0.01 -0.01 | 0.00 0.00 | 2.05 2.05"]}, "curves_in_HSE06": {"columns": "x | Q in u½Å | the cell's energy in eV above its own minimum, of Ca_Ga–Sn_Ga(+1) | of Ca_Ga–Sn_Ga(0). Brackets mark a point that the curve leaves out, as one charge's electrons are changing their state there or before it, and a dash one that wasn't obtained.", "points": ["-1.87 | -5.20 | 2.600 | 6.874", "-1.36 | -3.80 | 1.397 | 4.914", "-0.89 | -2.48 | 0.598 | 3.285", "-0.44 | -1.22 | 0.145 | 1.987", "0.00 | 0.00 | 0.000 | 1.006", "0.25 | 0.70 | 0.046 | 0.581", "0.50 | 1.39 | 0.179 | 0.265", "0.75 | 2.09 | 0.369 | 0.068", "1.00 | 2.79 | (0.527) | 0.000", "1.36 | 3.79 | (0.721) | 0.151", "1.71 | 4.78 | – | 0.614", "2.06 | 5.75 | – | 1.413", "2.42 | 6.75 | – | 2.613"]}, "host_crystal": {"primitive_cell_Å": ["0.0000 3.0398 0.0000", "-1.3888 0.0000 5.6410", "6.1283 -1.5199 0.0022"], "supercell_matrix": [[-2, -2, -1], [-4, 1, 0], [1, -1, -2]], "nearest_image_Å": 12.6, "means_over_directions_in_r²SCAN": {"optical_permittivity": 3.78, "static_permittivity": 11.0, "mean_longitudinal_optical_phonon_meV": 80}, "masses_of_one_band_and_valley_in_HSE06": {"electron": {"density_of_states": 0.27, "harmonic_mean": 0.27}, "hole": {"density_of_states": 3.7, "harmonic_mean": 3.6}}}, "notes_on_the_results": {"notes_with_values_in_HSE06_unless_they_name_another_method": ["In DD-r²SCAN the carrier changes its orbital on the defect between the minima. The curves keep to one orbital, so barriers beyond that change are less sure.", "In r²SCAN the level lies outside the gap, so one of the two charges would give up its carrier to a band."]}, "run_times": ["HSE06 relaxation and search for lower electronic states in our DFT code, 3 runs (170 atoms): 21 to 30 s each on one H100.", "HSE06 in our DFT code: both charges' relaxations, the points of both curves, and the searches for lower electronic states (170 atoms): 231 s on one H100.", "HSE06 relaxation of the perfect supercell, and band edges in the primitive cell, in our DFT code (170 atoms): 19 s on one H200.", "HSE06 electron–phonon couplings with the band edges in our DFT code (170 atoms): 180 s on one H100.", "DD-r²SCAN in our DFT code: both charges' relaxations, the points of both curves, and the searches for lower electronic states (170 atoms): 330 s on one H100.", "DD-r²SCAN relaxation of the perfect supercell, and band edges in the primitive cell, in our DFT code (170 atoms): 17 s on one H200.", "HISS in our DFT code: both charges' relaxations, the points of both curves, and the searches for lower electronic states (170 atoms): 438 s on one H100.", "HISS relaxation of the perfect supercell, and band edges in the primitive cell, in our DFT code (170 atoms): 51 s on one H200.", "r²SCAN in our DFT code: both charges' relaxations, the points of both curves, and the searches for lower electronic states (170 atoms): 1,427 s on 32 vCPUs (AMD EPYC 9755).", "r²SCAN relaxation of the perfect supercell, and band edges in the primitive cell, in our DFT code (170 atoms): 20 s on 32 vCPUs (AMD EPYC)."]}